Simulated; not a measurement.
{"title": "H* + H* → H₂(g), at the two atoms of one dimer (Si–H and Si–H) on H-covered Si(001)-2×1, with one Ga atom just under the site", "sort": "recombinative desorption", "process": "epitaxy on Si from the vapour, or its doping, pretreatment or contamination", "equation": "H* + H* → H₂(g)", "surface": "H-covered Si(001)-2×1, with one Ga atom just under the site: rows of dimers, eight to a cell. Each dangling bond bears H. The site is the two atoms of one dimer (Si and Si), which each bear H. In the equation, * marks a group on the surface.", "series": [{"series": "recombinative desorption, as a guest atom changes (reaction: H* + H* → H₂(g); crystal: Si; face: (001)-2×1; cover of the other sites: H; at the two atoms of one dimer (Si–H and Si–H))", "what_changes": "a guest atom", "here": "with one Ga atom just under the site"}, {"series": "recombinative desorption, as the cover of the other sites changes (reaction: H* + H* → H₂(g); crystal: Si; face: (001)-2×1; a guest atom: with one Ga atom just under the site; at the two atoms of one dimer (Si–H and Si–H))", "what_changes": "the cover of the other sites", "here": "H"}, {"series": "recombinative desorption, as the reaction changes (crystal: Si; face: (001)-2×1; cover of the other sites: H; site: the two atoms of one dimer; a guest atom: with one Ga atom just under the site)", "what_changes": "the reaction", "here": "H* + H* → H₂(g), at the two atoms of one dimer (Si–H and Si–H)"}, {"series": "recombinative desorption, as the site changes (reaction: H* + H* → H₂(g); crystal: Si; face: (001)-2×1; cover of the other sites: H; a guest atom: with one Ga atom just under the site)", "what_changes": "the site", "here": "at the two atoms of one dimer (Si–H and Si–H)"}], "method": {"slab": "The slab has 7 atomic layers, and was built at the bulk's r²SCAN+rVV10 lattice constants. Its lowest two layers are held, as is the underside's ending of H. The top's reconstruction and cover were chosen, and weren't tested against others. For this record DFT relaxed all but the 64 held atoms of the slab's 160 (GaSi₁₁₁H₄₈), in a periodic cell of 15.37 by 15.37 Å at 90° (2.36 nm²) that is 25 Å high.", "dft": "Plane-wave PAW DFT in our DFT code, with a cutoff of 510 eV (around which the plane waves fade out), the single k-point (0.25, 0.25), Gaussian smearing of 0.02 eV and a dipole correction. Each gas is one molecule in a box, at the same cutoff. Structures were converged on r²SCAN+rVV10's own forces, to 0.03 eV/Å unless a doubt says otherwise, by our optimiser, in which a learned potential only chooses the next point. Each energy is then a single point with a search for lower electronic states, magnetic ones included. The values in HSE06-D3(BJ), rev-vdW-DF2 and RPBE are such single points on r²SCAN+rVV10's structures, and not those methods' own minima or saddles. RPBE has no dispersion term, so can put a state that dispersion binds, as it does a large adsorbed molecule, far too high.", "search": "Paths were searched with the potential PET-MAD (PET-MAD-S 1.6, learned from r²SCAN without spin), with D3(BJ) added. From 3 choices of reacting atoms it relaxed 96 poses with the bonds half made, tried to climb from 3 of them to saddles, and drove the bonds from 10 other starts, and found 13 paths, repeats included. 2 of the lowest paths were then tried in DFT. The record gives one that runs downhill from the gas if there is one, and otherwise the lowest, preferring those without side reactions. Each saddle has a negative curvature in DFT, and was followed down on both sides. A lower path, or another reaction altogether, may exist.", "zero_point_terms": "They are harmonic, from the vibrations of 8 atoms at and around the reacting bonds, with all the others held. Each is for r²SCAN+rVV10's own states, and needn't suit a method whose value is between others."}, "known_errors": ["This sort of step missed our check against measurements. Against 6 measured barriers to the desorption of H₂ from Si, Ge and diamond, and of HCl and HBr from Ge, with zero-point terms added and the lowest of our mechanisms for each, r²SCAN+rVV10 was off by 0.33 eV on average (15% of their mean size), and too high in 4. On the same structures the error was 0.34 eV (15%) in HSE06-D3(BJ), 0.43 eV (19%) in rev-vdW-DF2, 0.49 eV (21%) in RPBE. Of 8 differences over 0.3 eV between those cases, r²SCAN+rVV10 had the right sign in 8, and was off by 0.63 eV (39%) on average. Most of the references rest on desorption peaks with an assumed prefactor, and are uncertain by about 15%. The largest misses, on diamond, are each for one mechanism. ", "In 94 random steps of this kind, a second search with two to four times the tries found a path more than 0.1 eV lower, or one with no barrier, in 6, where barriers averaged 1.0 eV. Six slower ones hadn't ended, and neither search can find a mechanism that wasn't among its routes.", "On our structures, mostly of non-metals, VASP's single points repeated 133 of r²SCAN+rVV10's barriers to 0.008 eV on average (1% of their mean size), and 159 reaction energies to 0.012 eV (1%). A finer k-mesh moved such values by under 0.01 eV on average (under 1%), and by 0.17 eV at most.", "Energies are electronic ones, extrapolated to no smearing, with no zero-point, thermal or entropy terms and no spin–orbit coupling. They hold for this slab and coverage, and the slab's size wasn't varied for this case."], "reacting_bonds": {"site_and_mechanism": "the two groups join and leave", "bonds_to_form": ["H159–H160"], "bonds_to_break": ["Si11–H159", "Si12–H160"], "pairs_that_the_search_drew_together": ["Si11–H160"]}, "outcome": "One saddle was found on the path.", "values": [{"quantity": "barrier", "definition": "The energy of the saddle less that of the surface before the step.", "eV": {"r²SCAN+rVV10": 1.98, "HSE06-D3(BJ)": 1.82, "rev-vdW-DF2": 2.01, "RPBE": 2.05}, "agreement": "The slab's 3 methods with dispersion span 0.19 eV, or 10% of r²SCAN+rVV10's value.", "zero_point_term_to_add_eV": {"r²SCAN+rVV10": -0.09}}, {"quantity": "reverse barrier", "definition": "The energy of the saddle less that of the path's end.", "eV": {"r²SCAN+rVV10": 0.58, "HSE06-D3(BJ)": 0.63, "rev-vdW-DF2": 0.69, "RPBE": 0.76}, "agreement": "The slab's 3 methods with dispersion span 0.11 eV, or 19% of r²SCAN+rVV10's value.", "zero_point_term_to_add_eV": {"r²SCAN+rVV10": 0.01}}, {"quantity": "reaction energy", "definition": "The energy of the products apart less that of the surface before the step. It's negative where the step releases energy. The surface after is the lowest of 3 relaxed forms.", "eV": {"r²SCAN+rVV10": 1.43, "HSE06-D3(BJ)": 1.26, "rev-vdW-DF2": 1.36, "RPBE": 1.27}, "agreement": "The slab's 3 methods with dispersion agree on the sign, and span 0.17 eV, or 12% of r²SCAN+rVV10's value. RPBE, without dispersion, has the same sign as r²SCAN+rVV10.", "zero_point_term_to_add_eV": {"r²SCAN+rVV10": -0.13}}, {"quantity": "reaction energy before anything leaves", "definition": "The energy of the path's end less that of the surface before the step.", "eV": {"r²SCAN+rVV10": 1.4, "HSE06-D3(BJ)": 1.19, "rev-vdW-DF2": 1.32, "RPBE": 1.3}, "agreement": "The slab's 3 methods with dispersion agree on the sign, and span 0.21 eV, or 15% of r²SCAN+rVV10's value. RPBE, without dispersion, has the same sign as r²SCAN+rVV10.", "zero_point_term_to_add_eV": {"r²SCAN+rVV10": -0.09}}, {"quantity": "desorption energy of what leaves", "definition": "The energy of the products apart less that of the path's end. It includes the surface's relaxation afterwards, and no barrier to it was searched for.", "eV": {"r²SCAN+rVV10": 0.04, "HSE06-D3(BJ)": 0.07, "rev-vdW-DF2": 0.05, "RPBE": -0.02}, "agreement": "The slab's 3 methods with dispersion agree on the sign, and span 0.03 eV.", "zero_point_term_to_add_eV": {"r²SCAN+rVV10": -0.04}}], "rate_constants": {"about": "log₁₀ of rates in s⁻¹ over one saddle at one site, by harmonic transition-state theory. Each takes its method's energies, and r²SCAN+rVV10's quantum vibrations of the atoms that the zero-point terms cover, with those under 50 cm⁻¹ raised to that. The spread is that of the methods with dispersion. It isn't the whole error, since tunnelling, other paths, anharmonic motion and the other atoms' entropy are left out. None is given where a barrier is too low for the theory, or from a molecule that the method binds by under 3kT. They haven't been checked against measurements, and aren't rates of growth or etching.", "tables": [{"of": "From the surface before the step over the saddle.", "rates": [{"celsius": 400, "log10_per_second": {"r²SCAN+rVV10": -1.3, "HSE06-D3(BJ)": -0.1, "rev-vdW-DF2": -1.5, "RPBE": -1.8}, "spread_in_decades": 1.4}, {"celsius": 600, "log10_per_second": {"r²SCAN+rVV10": 2.0, "HSE06-D3(BJ)": 3.0, "rev-vdW-DF2": 1.9, "RPBE": 1.6}, "spread_in_decades": 1.1}, {"celsius": 800, "log10_per_second": {"r²SCAN+rVV10": 4.1, "HSE06-D3(BJ)": 4.9, "rev-vdW-DF2": 4.0, "RPBE": 3.8}, "spread_in_decades": 0.9}, {"celsius": 1000, "log10_per_second": {"r²SCAN+rVV10": 5.6, "HSE06-D3(BJ)": 6.2, "rev-vdW-DF2": 5.4, "RPBE": 5.3}, "spread_in_decades": 0.8}]}]}, "notes": ["HSE06-D3(BJ)'s values are less sure, since the program warned of the surface before the step (gap may close)."], "states": {"about": "All of these are r²SCAN+rVV10's, unless a key names another method. An atom's number is its place in the cell, and a bonded neighbour is any atom within about 1.3 times the sum of the covalent radii, which at a saddle can be a mere contact. Energies count from the surface before the step, with any arriving gas far away. An imaginary wavenumber is from DFT's curvature along a direction that the optimiser's model gave, so its size is a lower limit. Stiff vibrations are the harmonic ones above 1300 cm⁻¹, of the atoms around the reacting bonds alone. Bader's charges are left out where their basins were doubtful, and on a slab with covalent bonds between like atoms, where their signs can mislead. Löwdin's are on another scale, and are too positive by the electrons that their orbitals miss, as their mean shows. Atoms' moments are Hirshfeld's. A slab's gap and edges are those of the whole thin slab at its k-points, surface states and underside included, so they aren't the material's own. Those points omit Γ, so they can overstate even the slab's gap, and serve only to compare states. Where a molecule has no bound empty level, its LUMO is a state of its box. The dipole is the whole cell's, and is positive where its positive end is on top.", "in_order": [{"state": "the surface before the step", "is": "a minimum", "energy_eV": 0.0, "lengths_Å": {"H159–H160": 3.48, "Si11–H159": 1.49, "Si12–H160": 1.49, "Si11–H160": 3.26}, "stiff_vibrations_per_cm": [2152, 2159], "bonded_neighbours_Å": {"Si11": "H159 1.49, Si12 2.39, Si27 2.39, Ga23 2.46", "Si12": "H160 1.49, Si28 2.36, Si24 2.37, Si11 2.39", "H159": "Si11 1.49", "H160": "Si12 1.49"}, "loewdin_charges_e": {"Si11": 0.18, "Si12": 0.15, "H159": -0.04, "H160": -0.04, "mean of all atoms": 0.04}, "moments_muB": {"cell": 1.0, "Si7": 0.15, "Si11": 0.13, "Ga23": 0.11}, "gap_eV": {"r²SCAN+rVV10": 0.2, "HSE06-D3(BJ)": 0.47}, "band_edges_from_the_vacuum_eV": {"r²SCAN+rVV10": {"highest_filled": -5.29, "lowest_empty": -5.09}, "HSE06-D3(BJ)": {"highest_filled": -5.51, "lowest_empty": -5.04}}, "dipole_e_Å": 0.21}, {"state": "the path's start", "is": "a minimum", "energy_eV": 0.0, "lengths_Å": {"H159–H160": 3.48, "Si11–H159": 1.49, "Si12–H160": 1.49, "Si11–H160": 3.26}}, {"state": "the saddle", "is": "a saddle", "energy_eV": 1.98, "lengths_Å": {"H159–H160": 1.03, "Si11–H159": 1.63, "Si12–H160": 2.04, "Si11–H160": 1.69}, "angles_deg": {"Si11–H159–H160": 75, "Si12–H160–H159": 150}, "imaginary_wavenumber_per_cm": 968, "stiff_vibrations_per_cm": [1496, 1794], "bonded_neighbours_Å": {"Si11": "H159 1.63, H160 1.69, Si27 2.34, Si12 2.45, Ga23 2.40", "Si12": "Si28 2.33, Si24 2.35, Si11 2.45", "H159": "Si11 1.63", "H160": "Si11 1.69"}, "loewdin_charges_e": {"Si11": 0.23, "Si12": 0.03, "H159": 0.05, "H160": 0.14, "mean of all atoms": 0.04}, "moments_muB": {"cell": 1.0, "Si12": 0.51}, "gap_eV": {"r²SCAN+rVV10": 0.95, "HSE06-D3(BJ)": 1.28}, "dipole_e_Å": 0.37}, {"state": "the path's end", "is": "a minimum", "energy_eV": 1.4, "lengths_Å": {"H159–H160": 0.74, "Si11–H159": 3.23, "Si12–H160": 4.27, "Si11–H160": 3.33}, "stiff_vibrations_per_cm": [4391], "bonded_neighbours_Å": {"Si11": "Ga23 2.32, Si27 2.33, Si12 2.34", "Si12": "Si28 2.34, Si24 2.34, Si11 2.34", "H159": "H160 0.74", "H160": "H159 0.74"}, "loewdin_charges_e": {"Si11": 0.2, "Si12": 0.03, "H159": 0.04, "H160": 0.04, "mean of all atoms": 0.04}, "moments_muB": {"cell": 1.0, "Si12": 0.53}, "gap_eV": {"r²SCAN+rVV10": 0.87, "HSE06-D3(BJ)": 1.19}, "dipole_e_Å": 0.25}, {"state": "the surface after the step", "is": "a minimum", "bonded_neighbours_Å": {"Si11": "Ga23 2.32, Si27 2.33, Si12 2.33", "Si12": "Si24 2.33, Si11 2.33, Si28 2.34"}, "loewdin_charges_e": {"Si11": 0.19, "Si12": 0.04, "mean of all atoms": 0.04}, "moments_muB": {"cell": 1.0, "Si12": 0.53}, "gap_eV": {"r²SCAN+rVV10": 0.85, "HSE06-D3(BJ)": 1.17}, "band_edges_from_the_vacuum_eV": {"r²SCAN+rVV10": {"highest_filled": -5.12, "lowest_empty": -4.26}, "HSE06-D3(BJ)": {"highest_filled": -5.29, "lowest_empty": -4.12}}, "dipole_e_Å": 0.23}, {"state": "the leaving gas", "is": "a molecule of H₂", "lengths_Å": {"H159–H160": 0.74}, "stiff_vibrations_per_cm": [4429], "bonded_neighbours_Å": {"H159": "H160 0.74", "H160": "H159 0.74"}, "loewdin_charges_e": {"H159": 0.04, "H160": 0.04, "mean of all atoms": 0.04}, "homo_lumo_gap_eV": {"r²SCAN+rVV10": 10.91, "HSE06-D3(BJ)": 11.49}}]}, "structures": {"about": "Positions in Å of the reacting groups and the atoms that hold them, with the vacuum along +z. The slab is periodic in its plane, so two bonded atoms may be printed a cell apart. The minima and saddles are r²SCAN+rVV10's.", "the path's start": "Si11 8.48 7.72 15.12; Si12 10.87 7.69 15.02; Ga23 7.75 5.77 13.81; Si24 11.42 5.77 13.76; Si27 7.81 9.58 13.77; Si28 11.43 9.60 13.76; H159 8.01 7.88 16.53; H160 11.48 7.70 16.38", "the saddle": "Si11 8.38 7.69 14.77; Si12 10.83 7.70 14.87; Ga23 7.71 5.58 13.85; Si24 11.42 5.71 13.77; Si27 7.80 9.70 13.73; Si28 11.44 9.65 13.74; H159 8.28 7.95 16.38; H160 9.28 7.98 16.17", "the path's end": "Si11 8.55 7.57 14.57; Si12 10.86 7.69 14.88; Ga23 7.59 5.56 13.95; Si24 11.48 5.72 13.80; Si27 7.81 9.61 13.71; Si28 11.47 9.63 13.73; H159 7.21 8.30 17.42; H160 7.73 8.81 17.56"}, "run_times": ["relaxations with the learned potential PET-MAD and D3(BJ) (160 atoms): 31 s on 8 vCPUs (Intel Xeon).", "search for the step's paths with the learned potential PET-MAD and D3(BJ) (160 atoms): 1,055 s on 16 vCPUs (AMD EPYC).", "r²SCAN+rVV10 relaxation in our DFT code, with the learned potential PET-MAD choosing the steps, 4 runs (158 to 160 atoms): 231 to 441 s each on 16 vCPUs (AMD EPYC).", "r²SCAN+rVV10 single point in our DFT code, with a search for lower electronic states, 7 runs (158 to 160 atoms): 169 to 602 s each on 16 vCPUs (AMD EPYC, Intel Xeon).", "r²SCAN+rVV10 search for saddles and their ends in our DFT code, with the learned potential PET-MAD choosing the steps (160 atoms): 2,645 s on 16 vCPUs (AMD EPYC).", "r²SCAN+rVV10 relaxation of a molecule in our DFT code, with the learned potential PET-MAD choosing the steps (2 atoms): 23 s on 8 vCPUs (AMD EPYC).", "r²SCAN+rVV10 single point of a molecule in our DFT code, with a search for lower electronic states (2 atoms): 27 s on 8 vCPUs (AMD EPYC).", "rev-vdW-DF2 single point of a molecule in our DFT code, with a search for lower electronic states (2 atoms): 9 s on 8 vCPUs (AMD EPYC).", "RPBE single point of a molecule in our DFT code, with a search for lower electronic states (2 atoms): 11 s on 8 vCPUs (AMD EPYC).", "HSE06-D3(BJ) single point of a molecule in our DFT code, with a search for lower electronic states (2 atoms): 17 s on 8 vCPUs (AMD EPYC).", "rev-vdW-DF2 single point in our DFT code, with a search for lower electronic states (160 atoms): 214 s on 16 vCPUs (Intel Xeon).", "RPBE single point in our DFT code, with a search for lower electronic states (160 atoms): 174 s on 16 vCPUs (Intel Xeon).", "HSE06-D3(BJ) single point in our DFT code, with a search for lower electronic states (160 atoms): 25 s on one H200.", "rev-vdW-DF2 single points on 3 structures in our DFT code, with a search for lower electronic states (160 atoms): 445 s on 16 vCPUs (AMD EPYC).", "RPBE single points on 3 structures in our DFT code, with a search for lower electronic states (160 atoms): 336 s on 16 vCPUs (AMD EPYC).", "HSE06-D3(BJ) single points on 3 structures in our DFT code, with a search for lower electronic states (160 atoms): 54 s on one H200.", "r²SCAN+rVV10 force constants by finite differences in our DFT code, 4 runs (158 to 160 atoms): 1,324 to 1,709 s each on 16 vCPUs (AMD EPYC).", "r²SCAN+rVV10 force constants by finite differences in our DFT code (2 atoms): 20 s on 8 vCPUs (AMD EPYC)."]}